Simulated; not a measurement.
{"subject": "Diffusion of one Fe adatom at an A step (with a square microfacet) of Zn(0001)", "series": ["Adatoms at an A step (with a square microfacet) of Zn(0001), in which the adatom changes", "Fe adatoms at an A step (with a square microfacet) of metals' close-packed faces, in which the substrate's metal changes"], "substrate": "The cell has Zn₁₀₈ and one adatom, in 7.78 × 18.63 Å at 90°, and is 25.7 Å high. It was cut from the hcp crystal (a = 2.594 Å in r²SCAN+rVV10, and r²SCAN+rVV10's c/a of 1.881), with close-packed rows along x, and its lowest 54 atoms are held. The slab is the vicinal (1 0 -1 8) face, whose straight steps have no kinks and lie only four or five rows apart. The clean slab was relaxed in each semilocal method, also from one random shake, which found nothing lower by over 0.02 eV. No other reconstruction was tried, whatever the real face does.", "method": {"r²SCAN+rVV10": "Plane-wave PAW in the DFT code, with a cutoff of 510 eV (the middle of a smooth one), 4 × 2 k-points shifted off Γ, Gaussian smearing of 0.15 eV extrapolated to zero, and a dipole correction. Spin is collinear, with a free moment. Each site and saddle is converged to 0.03 eV/Å on DFT's own forces, and each saddle's DFT curvature along its path is negative or nearly zero, unless a doubt says otherwise. Forces had an SCF tolerance of 1e-6 eV an atom, which is looser than the default. Each energy had the default, and the program's search for lower electronic states.", "PBEsol": "Converged in the same way at its own lattice constant (+0.1%), with a cutoff of 420 eV. r²SCAN+rVV10's points didn't give its barriers, so it had a search of its own, from those paths.", "RPBE": "Converged in the same way at its own lattice constant (+3.2%), with a cutoff of 420 eV. r²SCAN+rVV10's points didn't give its barriers, so it had a search of its own, from those paths.", "search": "The learned potential PET-OMat-S v1.0.0, corrected to this case's 130 r²SCAN+rVV10 points, proposed the structures. From 18 unlike places it found 5 sites and traced 11 paths between sites, and 2 exchanges with one surface atom, of which DFT followed the lowest if it came within about 0.6 eV of the hops. Every energy here is DFT's, but which sites a saddle joins, and the stability of each point in other directions, rest on that corrected potential.", "left_out": "The energies have no zero-point or thermal part, and no spin–orbit coupling. The cell is neutral, and the surface has no defects but those named."}, "known_errors": ["Against 5 measured barriers along steps, r²SCAN+rVV10's median error is 35% (0.27 eV), and against 10 measured Ehrlich–Schwoebel barriers it is 0.15 eV (120% of their mean size), with 0.68 eV the worst. PBEsol's are 39% and 136%, and RPBE's 30% and 98%. Always guessing the median measured value would err by 18% and 0.05 eV (44%), so both miss our marks. It was noticed afterwards that one measured descent probably counts from a trap at the step's brink. Counted so, r²SCAN+rVV10's median error falls to 0.10 eV (85%), which still misses. Real steps have kinks, at which descent can be easier. On flat faces, mostly of metals, r²SCAN+rVV10's barriers have a median error of 26% against 87 measurements, which misses our mark of 20%.", "Against 26 measured adsorption energies of metal atoms, nearly all on metals, r²SCAN+rVV10's median error is 26% (0.53 eV; always guessing the measured median gives 15%), and it binds too strongly in 21. That misses our mark of 10%.", "A harder search from other starts, begun on another potential, was made for 7 random cases of this sort (1 slower one had not ended, and may do worse). It changed none of 27 barriers by over 0.03 eV, and 1 more had a value in only one of the searches. Rearranged structures are only met by chance, and it met one over 0.1 eV below the usual search's lowest in none of those cases.", "In 4 random cases at steps, one more layer with a finer k-mesh and more vacuum changed barriers by a mean of 0.02 eV (4% of their mean size) and at most 0.05 eV, and adsorption energies by a mean of 0.01 eV (1% or less of their mean size) and at most 0.01 eV. It changed one case's Ehrlich–Schwoebel barriers by more, from +0.09 to -0.06 eV by a hop, and from -0.07 to -0.16 by exchange. Wider terraces weren't tried. "], "meanings": "An adsorption energy is from the clean slab and the free atom, and is negative where the atom binds. The terrace's hop runs along the step, between the first and second rows behind the edge's own. A barrier for descending counts from the lowest site at the brink, or from the terrace's if the brink has none. An Ehrlich–Schwoebel barrier is the descent's saddle less that of the terrace's hop. In an exchange the adatom takes the place of an atom of the edge, and pushes it out to the step's foot. Exchange on the terrace and along the foot isn't covered, though on some (100) faces it is the terrace's easier move.", "doubts": ["Some of these results are doubtful; see the notes after them."], "energies_eV": {"barrier for hopping along the step's foot": {"r²SCAN+rVV10": 0.104, "PBEsol": 0.035}, "barrier for descending by a hop": {"r²SCAN+rVV10": 0.159, "PBEsol": 0.331}, "barrier for descending by exchange": {"r²SCAN+rVV10": 0.008, "PBEsol": 0.0}, "adsorption energy at the step's foot": {"r²SCAN+rVV10": -3.341, "PBEsol": -3.772}, "adsorption energy in the rearranged structure": {"r²SCAN+rVV10": -4.027}}, "not_found": ["PBEsol has no barrier for hopping on the terrace, as its search found no stable site or no path for that.", "The barrier for hopping on the terrace isn't given in RPBE, as RPBE's lowest route runs below the site from which it starts, by 0.13 eV on the corrected potential, so the atom may be trapped on the way. That route's top lies 0.00 eV above the site.", "RPBE has no barrier for hopping along the step's foot, as its search found no stable site or no path for that.", "Nor is any Ehrlich–Schwoebel barrier given in RPBE, as those count from the terrace's saddle.", "RPBE has no barrier for descending by a hop, as its search found no stable site or no path for that."], "agreement_between_methods": ["The barrier for hopping along the step's foot spans 0.069 eV among these 2 methods, or 99% of their mean size.", "The adsorption energy at the step's foot spans 0.431 eV among these 2 methods, or 12% of their mean size.", "Of descent by a hop and descent by exchange, descent by exchange is lower in r²SCAN+rVV10 and PBEsol.", "They agree on the sign of each energy that more than one of them gives."], "sites_and_saddles_in_r²SCAN+rVV10": {"terrace site": {"nearest_neighbours_A": "1 Zn at 2.33, 1 Zn at 2.65, 1 Zn at 2.67, 1 Zn at 2.68, 1 Zn at 2.71, 1 Zn at 2.73", "distance_beyond_the_edge's_row_A": -4.54, "height_over_the_edge's_row_A": 2.0, "most_displaced_atom_of_the_slab": "Zn, by 0.94 Å, with its neighbours 1 Zn at 2.50, 1 Zn at 2.51, 1 Zn at 2.52, 1 Zn at 2.57, 1 Fe at 2.67, 1 Zn at 2.67, 1 Zn at 2.97 Å", "adatom's_Bader_charge_e": 0.19, "adatom's_Hirshfeld_moment_muB": 3.32, "cell's_moment_muB": 3.58, "change_in_the_work_function_eV": -0.09, "atoms_around_the_adatom_A": "Fe 0.00 0.00 0.00; Zn -0.07 0.78 -2.20; Zn 2.54 0.20 -0.71; Zn -2.57 0.21 -0.68; Zn 1.25 2.33 -0.42; Zn -1.27 -1.66 -1.72; Zn -1.31 2.36 -0.42; Zn 1.27 -1.55 -1.97"}, "saddle on the terrace": {"nearest_neighbours_A": "1 Zn at 2.34, 1 Zn at 2.46, 1 Zn at 2.61, 1 Zn at 2.63", "distance_beyond_the_edge's_row_A": -4.41, "height_over_the_edge's_row_A": 1.99, "most_displaced_atom_of_the_slab": "Zn, by 0.53 Å", "adatom's_Bader_charge_e": 0.22, "adatom's_Hirshfeld_moment_muB": 3.22, "cell's_moment_muB": 3.3, "change_in_the_work_function_eV": -0.21, "adatom's_rough_share_of_the_motion_along_the_path": 0.47, "atoms_around_the_adatom_A": "Fe 0.00 0.00 0.00; Zn -0.95 0.63 -2.05; Zn 1.84 0.48 -1.57; Zn 0.46 2.48 -0.67; Zn 0.46 -1.67 -1.98; Zn -2.13 -1.64 -2.12; Zn -2.13 2.56 -0.87; Zn -3.42 0.45 -1.51; Zn 3.07 -1.64 -2.20; Zn 3.08 2.58 -0.96; Zn 0.49 0.43 -4.14"}, "site at the brink": {"energy_over_the_terrace_site_eV": 0.225, "nearest_neighbours_A": "2 Zn at 2.39, 1 Zn at 2.59, 1 Zn at 2.69", "distance_beyond_the_edge's_row_A": -1.87, "height_over_the_edge's_row_A": 1.87, "most_displaced_atom_of_the_slab": "Zn, by 0.39 Å", "adatom's_Bader_charge_e": 0.24, "adatom's_Hirshfeld_moment_muB": 3.25, "cell's_moment_muB": 3.37, "change_in_the_work_function_eV": -0.25, "atoms_around_the_adatom_A": "Fe 0.00 0.00 0.00; Zn -1.40 0.20 -1.92; Zn 1.41 0.20 -1.92; Zn 0.01 2.33 -1.14; Zn 0.01 -2.02 -1.78; Zn -2.61 2.36 -1.20; Zn 2.62 2.36 -1.20; Zn -2.60 -2.01 -2.07; Zn 2.61 -2.01 -2.07; Zn 0.01 0.13 -4.13"}, "saddle of the descent by a hop": {"energy_over_the_terrace_site_eV": 0.384, "nearest_neighbours_A": "2 Zn at 2.40", "distance_beyond_the_edge's_row_A": 0.88, "height_over_the_edge's_row_A": 1.66, "most_displaced_atom_of_the_slab": "Zn, by 0.16 Å", "adatom's_Bader_charge_e": 0.18, "adatom's_Hirshfeld_moment_muB": 3.47, "cell's_moment_muB": 3.36, "change_in_the_work_function_eV": -0.33, "adatom's_rough_share_of_the_motion_along_the_path": 0.91, "atoms_around_the_adatom_A": "Fe 0.00 0.00 0.00; Zn 1.42 -0.35 -1.91; Zn -1.42 -0.35 -1.91; Zn 0.00 -2.52 -2.03; Zn -1.30 1.84 -3.36; Zn 1.29 1.84 -3.36; Zn 0.00 -0.35 -4.12"}, "saddle of the descent by exchange": {"energy_over_the_terrace_site_eV": 0.233, "nearest_neighbours_A": "1 Zn at 2.35, 1 Zn at 2.42, 1 Zn at 2.52", "distance_beyond_the_edge's_row_A": -1.65, "height_over_the_edge's_row_A": 1.81, "most_displaced_atom_of_the_slab": "Zn, by 0.49 Å", "adatom's_Bader_charge_e": 0.24, "adatom's_Hirshfeld_moment_muB": 3.22, "cell's_moment_muB": 3.32, "change_in_the_work_function_eV": -0.26, "adatom's_rough_share_of_the_motion_along_the_path": 0.6, "atoms_around_the_adatom_A": "Fe 0.00 0.00 0.00; Zn 1.19 -0.05 -2.03; Zn -1.61 -0.04 -1.81; Zn -0.25 2.20 -1.20; Zn -0.21 -2.22 -1.79; Zn 2.34 2.06 -1.13; Zn -2.88 2.13 -1.22; Zn 2.40 -2.26 -2.06; Zn 3.67 -0.08 -1.63; Zn -0.24 -0.10 -4.14; Zn -2.81 -2.23 -2.09"}, "site at the step's foot": {"nearest_neighbours_A": "1 Zn at 2.41, 1 Zn at 2.47, 1 Zn at 2.55, 1 Zn at 2.59, 1 Zn at 2.73", "distance_beyond_the_edge's_row_A": 2.32, "height_over_the_edge's_row_A": -0.31, "most_displaced_atom_of_the_slab": "Zn, by 0.51 Å", "adatom's_Bader_charge_e": 0.21, "adatom's_Hirshfeld_moment_muB": 3.15, "cell's_moment_muB": 3.07, "change_in_the_work_function_eV": -0.04, "atoms_around_the_adatom_A": "Fe 0.00 0.00 0.00; Zn -0.82 -0.09 -2.26; Zn -0.91 -2.29 -0.07; Zn 0.59 2.06 -1.37; Zn 1.87 -0.12 -1.79; Zn 1.69 -2.14 -0.12; Zn -1.98 1.89 -1.02; Zn 0.49 -2.29 -2.57; Zn -3.35 -0.13 -1.83; Zn 3.19 2.03 -1.35; Zn -2.11 -2.30 -2.60; Zn -3.47 -2.24 -0.22"}, "saddle along the step's foot": {"energy_over_the_terrace_site_eV": -0.797, "nearest_neighbours_A": "1 Zn at 2.32, 1 Zn at 2.39, 2 Zn at 2.75, 2 Zn at 2.78", "distance_beyond_the_edge's_row_A": 1.96, "height_over_the_edge's_row_A": -0.45, "most_displaced_atom_of_the_slab": "Zn, by 0.79 Å", "adatom's_Bader_charge_e": 0.26, "adatom's_Hirshfeld_moment_muB": 3.04, "cell's_moment_muB": 2.83, "change_in_the_work_function_eV": 0.0, "adatom's_rough_share_of_the_motion_along_the_path": 0.38, "atoms_around_the_adatom_A": "Fe 0.00 0.00 0.00; Zn 0.01 0.32 -2.30; Zn 0.01 -2.34 0.49; Zn -2.54 0.12 -1.04; Zn 2.55 0.12 -1.04; Zn -1.27 2.28 -0.95; Zn 1.28 2.28 -0.95; Zn -1.28 -1.94 -2.22; Zn 1.29 -1.94 -2.22; Zn -2.54 -2.08 0.21; Zn 2.55 -2.08 0.21"}, "rearranged structure": {"energy_over_the_terrace_site_eV": -1.587, "nearest_neighbours_A": "1 Zn at 2.50, 2 Zn at 2.54, 2 Zn at 2.55, 2 Zn at 2.60, 2 Zn at 2.64, 1 Zn at 2.65", "distance_beyond_the_edge's_row_A": 3.83, "height_over_the_edge's_row_A": -2.36, "most_displaced_atom_of_the_slab": "Zn, by 2.66 Å, with its neighbours 1 Zn at 2.54, 1 Fe at 2.55, 2 Zn at 2.56, 1 Zn at 2.58, 1 Zn at 2.61, 1 Zn at 2.65, 1 Zn at 2.66, 1 Zn at 2.70, 1 Zn at 2.74, 1 Zn at 2.86 Å", "adatom's_Bader_charge_e": 0.06, "adatom's_Hirshfeld_moment_muB": 2.56, "cell's_moment_muB": 2.43, "change_in_the_work_function_eV": 0.0, "atoms_around_the_adatom_A": "Fe 0.00 0.00 0.00; Zn -0.01 -1.90 1.63; Zn 1.28 1.99 0.92; Zn -1.28 1.99 0.92; Zn 1.32 -2.11 -0.55; Zn -1.32 -2.11 -0.55; Zn -2.58 -0.06 0.29; Zn 2.58 -0.06 0.29; Zn 1.30 1.38 -1.83; Zn -1.31 1.38 -1.83; Zn 0.00 -0.82 -2.52; Zn 2.60 -0.80 -2.48; Zn -2.60 -0.80 -2.48; Zn 0.00 3.62 -1.34"}}, "clean_surface": {"work_function_eV": {"r²SCAN+rVV10": 4.3, "PBEsol": 4.27, "RPBE": 3.96}}, "free_atom": {"moment_muB": {"r²SCAN+rVV10": 4.0, "PBEsol": 4.0, "RPBE": 4.0}}, "notes_on_the_results": {"doubts": ["The search met a structure in which the atom has gone beneath the surface, or displaced or reacted with its atoms, and which is 0.69 eV lower in r²SCAN+rVV10 and 1.15 eV lower in PBEsol. So any barriers are those of a metastable adatom, and the barrier to that structure, which wasn't calculated, may be lower.", "In r²SCAN+rVV10 a path between sites leads down into a rearranged structure, on the corrected potential. It wasn't counted as a hop, so the atom may well sink or react before it hops, and no rates are given.", "At the terrace site an atom far from the adatom has moved by 0.5 Å, so its energy probably depends on the cell's size.", "At the rearranged structure an atom far from the adatom has moved by 0.4 Å, so its energy probably depends on the cell's size."]}, "run_times": ["r²SCAN+rVV10 relaxation of a bulk metal in the DFT code (2 atoms): 10 s on 8 vCPUs (AMD EPYC).", "r²SCAN+rVV10 relaxation of a clean slab (108 atoms): 30 s on one H100.", "search for sites and paths on the learned potential PET-OMat-S v1.0.0 (109 atoms): 207 s on 8 vCPUs (Intel Xeon).", "r²SCAN+rVV10 single points that steer the search in the DFT code, 16 runs (109 atoms): 15 to 36 s each on one H100.", "search for sites and paths on the learned potential PET-OMat-S v1.0.0, corrected to the DFT points so far, 12 runs (109 atoms): 167 to 1,279 s each on 8 vCPUs (AMD EPYC, Intel Xeon).", "r²SCAN+rVV10 points that settle a minimum, and its search for lower states, in the DFT code, 6 runs (109 atoms): 36 to 136 s each on one H100.", "r²SCAN+rVV10 points that settle a saddle, and its search for lower states, in the DFT code, 13 runs (109 atoms): 65 to 1,734 s each on one H100.", "r²SCAN+rVV10 single point of a clean slab, with the search for lower states, in the DFT code (108 atoms): 27 s on one H100.", "r²SCAN+rVV10 states of a free atom in the DFT code (1 atoms): 74 s on 8 vCPUs (AMD EPYC).", "r²SCAN+rVV10 single points for the adatom's vibrations in the DFT code, 2 runs (109 atoms): 57 to 94 s each on one H100.", "PBEsol relaxation of a bulk metal in the DFT code (2 atoms): 8 s on 8 vCPUs (AMD EPYC).", "PBEsol relaxation of a clean slab, 2 runs (108 atoms): 9 to 20 s each on one H100.", "PBEsol single point of a clean slab, with the search for lower states, in the DFT code (108 atoms): 20 s on one H100.", "PBEsol states of a free atom in the DFT code (1 atoms): 20 s on 8 vCPUs (AMD EPYC).", "PBEsol points that settle a minimum, and its search for lower states, in the DFT code, 4 runs (109 atoms): 47 to 67 s each on one H100.", "PBEsol points that settle a saddle, and its search for lower states, in the DFT code, 6 runs (109 atoms): 49 to 74 s each on one H100.", "PBEsol single points that steer the search in the DFT code, 2 runs (109 atoms): 15 to 17 s each on one H100.", "RPBE relaxation of a bulk metal in the DFT code (2 atoms): 8 s on 8 vCPUs (AMD EPYC).", "RPBE relaxation of a clean slab, 2 runs (108 atoms): 11 to 21 s each on one H100.", "RPBE single point of a clean slab, with the search for lower states, in the DFT code (108 atoms): 20 s on one H100.", "RPBE states of a free atom in the DFT code (1 atoms): 76 s on 8 vCPUs (AMD EPYC).", "RPBE points that settle a minimum, and its search for lower states, in the DFT code, 4 runs (109 atoms): 38 to 108 s each on one H100.", "RPBE points that settle a saddle, and its search for lower states, in the DFT code, 7 runs (109 atoms): 62 to 86 s each on one H100.", "RPBE single points that steer the search in the DFT code, 3 runs (109 atoms): 17 to 23 s each on one H100."]}